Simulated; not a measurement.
{"formula": "CaRhGa", "space_group": "P4/nmm", "property": "electric field gradients and quadrupole couplings", "method": {"name": "r²SCAN", "program": "dft", "known_error": "In our tests on 74 crystals, 83 quadrupole couplings of various elements lay typically 10% from the measured ones, and within 25% four times in five, though small ones can be far off."}, "notes": ["The gradients are for atoms at rest. Vzz is the tensor's principal value of largest size. A coupling is the size of eQVzz/h, for the isotope's tabulated quadrupole moment Q (Stone, IAEA, INDC(NDS)-0833, 2021)."], "caution": "Some of these results are doubtful; see the notes after them.", "values": {"sites": {"Ca": {"Vzz_1e21_V_per_m2": -1.33, "asymmetry": 0.0, "isotope": "43Ca", "quadrupole_coupling_size_MHz": 1.31, "highest_NQR_line_MHz": 0.281}, "Rh": {"Vzz_1e21_V_per_m2": 6.95, "asymmetry": 0.0}, "Ga": {"Vzz_1e21_V_per_m2": 0.1, "asymmetry": 0.0, "Vzz_axis": "along c", "isotope": "69Ga", "quadrupole_coupling_size_MHz": 0.4, "highest_NQR_line_MHz": 0.2}}}, "structure": {"origin_choice": 2, "cell": {"a": 4.312, "c": 6.791}, "sites": [["Ca", "2c", 0.25, 0.25, 0.3092], ["Rh", "2a", 0.75, 0.25, 0], ["Ga", "2c", 0.25, 0.25, 0.812]], "relaxed_in": "r²SCAN", "starting_structure": "a calculated one from the Alexandria database"}, "ground_state": {"method": "r²SCAN", "program": "dft", "energy_above_hull_meV_per_atom": 0, "magnetic_order": "none"}, "notes_on_the_results": {"notes": ["At Ga, a coarser mesh of k-points changes the gradient by 38%.", "By Löwdin's projections, Ga's p orbital along the axis of Vzz holds 0.91 electrons, and the two across it 0.77 each on average. These counts move charge from anions to cations, so they compare only between sites with like neighbours, and to about 0.03 electron. In our tests an imbalance of under 0.2 electron followed the gradient poorly.", "At Ca and Rh, a coarser mesh of k-points may change the gradient by up to a quarter, or by 0.04 × 10²¹ V/m² where it is small."]}, "run_times": {"this_property": ["r²SCAN single point with electric field gradients (6 atoms, 3,072 k-points): 11 s on 16 vCPUs (AMD EPYC).", "r²SCAN single point with electric field gradients (6 atoms, 1,452 k-points): 21 s on 4 vCPUs (AMD EPYC).", "r²SCAN single point (6 atoms, 640 k-points): 14 s on 4 vCPUs (AMD EPYC).", "Together these used 5.3 vCPU-minutes."]}}